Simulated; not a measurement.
{"formula": "RbSrMnI5", "space_group": "C2/c", "property": "magnetic ground state among collinear orders", "method": {"name": "r²SCAN+U+rVV10 (U = 1.7 eV on Mn)", "program": "dft", "known_error": "On oxides and halides with a U in our tests, it told rightly whether a magnet has a net moment or is an antiferromagnet in 158 of 184, missed measured ordered moments by 0.3 μB on average, and gave an order to 10 of 11 that really have none. Its competing phases and elements may have used any of our builds. Put on one zero, their energies agreed within 0.13 meV per atom in nine of ten, but about one magnetic run in fifty ended in another state."}, "notes": ["The moments are spins alone, and a site's is that within a sphere whose radius is about 0.4 of its atom's shortest bond.", "The values with spin–orbit coupling rest on a further run, with no atom moved and the spins started along c. All the others leave it out.", "In our tests on five chlorides and bromides, the gap in r²SCAN with a U was up to 1.5 eV too narrow.", "With spin–orbit coupling a gap in r²SCAN+U+rVV10 is usually too narrow, so it needn't be nearer the real one than the gap without."], "caution": "Some of these results are doubtful; see the notes after them.", "values": {"magnetic_order": "antiferromagnetic", "kind_of_order_is_decided_in_this_method": false, "net_moment_μB_per_formula_unit": 0.0, "site_moments_μB": {"Mn": [4.53, -4.53]}, "with_spin_orbit": {"sizes_of_spin_moments_μB": {"Mn": 4.53}}, "without_it_on_the_same_k_points": {"sizes_of_spin_moments_μB": {"Mn": 4.53}}, "list_of_orders": [{"order": "spins opposed in all of the Mn–Mn pairs at 6.25 Å and none at 7.54 Å", "energy_meV_per_magnetic_atom": -0.3}, {"order": "spins opposed in half of the Mn–Mn pairs at 6.25 Å and half at 7.54 Å", "energy_meV_per_magnetic_atom": -0.3}, {"order": "spins opposed in none of the Mn–Mn pairs at 6.25 Å and all at 7.54 Å", "energy_meV_per_magnetic_atom": -0.3}, {"order": "spins opposed in half of the Mn–Mn pairs at 6.25 Å and none at 7.54 Å", "energy_meV_per_magnetic_atom": -0.3}, {"order": "the ground state's order (spins opposed in all of the Mn–Mn pairs at 6.25 Å and all at 7.54 Å)", "energy_meV_per_magnetic_atom": -0.1}, {"order": "parallel spins", "energy_meV_per_magnetic_atom": 0}]}, "structure": {"cell": {"a": 10.33, "b": 13.827, "c": 11.201, "beta": 112.78}, "sites": [["Rb", "4e", 0, 0.3606, 0.25], ["Sr", "4a", 0, 0, 0], ["Mn", "4e", 0, 0.6828, 0.25], ["I", "4e", 0, 0.1031, 0.25], ["I", "8f", 0.134, 0.2101, 0.6301], ["I", "8f", 0.1746, 0.4285, 0.9505]], "relaxed_in": "r²SCAN+U+rVV10 (U = 1.7 eV on Mn)", "starting_structure": "a calculated one from the Alexandria database"}, "ground_state": {"method": "r²SCAN+U+rVV10", "program": "dft", "energy_above_hull_meV_per_atom": 60}, "notes_on_the_results": {"notes": ["By their coarse meshes of k-points, the list's energies can be several meV off.", "The lowest orders that were compared lie within 1 meV per magnetic atom of each other, so in this method the crystal would order only below about 10 K, if at all, unless other pairs of spins couple more strongly.", "The magnetic order is undecided, since the lowest states are too close to rank with confidence. One of them has a net moment of 5.0 μB per formula unit, and the values are for another. Spins are opposed in all of the Mn–Mn pairs at 6.25 Å and in all at 7.54 Å. The spins form alternating (001) layers, 5.2 Å apart. With its spins parallel, the net moment is 5.00 μB per formula unit, which counts the spin outside the spheres too.", "This is the lowest state found from nine collinear starts. The list's distances and energies, per Mn, are from rougher runs with fewer k-points, on the structure relaxed from parallel spins. With the full k-points, and relaxed only where that promised a gain, this state lies 0.1 meV per Mn below parallel spins. Relaxing this order promised next to no gain, so its structure is the one to which the parallel start relaxed. The order that is lowest in the list has no final run to set against this one, so the pattern of the opposed spins is in doubt. The gap depends on the order: in r²SCAN+U+rVV10 and on the same k-points, another state, with a net moment of 5.0 μB per formula unit, has a gap that is 0.16 eV narrower. The list leaves out further states, from −0.2 up."]}}